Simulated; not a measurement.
{"formula": "Ba2ZnUO6", "space_group": "Fm-3m", "property": "barrier to an ion's migration", "of": {"ion": "O", "charge": -2, "mechanism": "vacancy", "path": "the easiest"}, "method": {"name": "r²SCAN in a supercell, on paths from nudged elastic bands in the learned potential PET-OMat", "program": "The DFT code, with UPET 0.3.1 and ASE 3.30 for the paths", "known_error": "For doubly charged ions in crystals without moments we have compared only four barriers with measurements, which plain r²SCAN missed by 0.1 to 0.3 eV, three of them too low."}, "notes": ["The barrier is the least energy, above the lowest form of one isolated vacancy, at which the hops that were found join into an endless path. The energy to make the vacancy, its binding to other defects, and zero-point motion are left out.", "The supercell has 80 atoms and repeats every 11.9 Å, with the crystal's lattice held. The vacancy is made by removing O²⁻, against a uniform background charge, so no polaron goes with it.", "The potential's own figures come from structures that the learned potential PET-OMat relaxed and DFT didn't. The potential was trained on PBE, and has no notion of charge.", "Within one search, any second potential only recalculates the energies, with no atom moved, and its figures aren't given here.", "The search follows a limited number of forms and hops, and can miss a lower path.", "Fixed settings of the search for hops, unless a run says otherwise: BFGS relaxes the defect's forms to 0.015 eV/Å or for 150 steps, whichever comes first. Each hop is first relaxed halfway along, in up to 5 of the roomiest ways past the atoms in between. Only hops that may bear on a barrier, and a few more, get a band, by one of those ways. Another way gets one only if its middle lies below that band's top, so a lower way can be missed. A band starts with 5 to 9 images between its ends, and has springs of 1 eV/Å² and the improved tangent. FIRE moves it to 0.3 eV/Å or for 25 steps, and then, with its top image climbing and looser limits for the others, to 0.04 eV/Å or for 80 steps. A band that passes a resting place is split there. A top image that hasn't settled is then moved on its own, by BFGS. A hop is given up if its ends relax to other places, if over 0.12 eV/Å is left on its top image, or if an atom jumps over 2.2 Å between images. In a larger cell BFGS relaxes each form and saddle to 0.01 eV/Å or for 110 steps, with a saddle kept from moving along its unstable mode, or along its band if none is found. It counts as lost there if its fastest atom's distance to one of its 4 nearest neighbours changes by over 0.3 Å. Any band still running 120 minutes into the search is stopped, and so is any relaxation at 180 minutes.", "Fixed settings of the denser bands in PET-OMat: up to 12 hops that still have no saddle, and may decide the easiest path or the barrier that was asked for, get such bands from two starts, and keep the lower. Those have 7 to 35 images between their ends, whatever number the run has set, and springs of 5 eV/Å². FIRE moves them whole for up to 250 steps, and only then do their top images climb, by BFGS. They are given up 220 minutes into the search, and in this potential the search's other two limits on time are 180 minutes longer than usual.", "Fixed settings of DFT's correction of a hop: it takes up to 10 quasi-Newton steps, which start from the potential's force constants and move no atom over 0.2 Å. They end once the next is predicted to change the energy by under 0.02 eV, or 0.06 after the last that is allowed, and that change is added. A saddle whose first forces reach 0.15 eV/Å (rms) is also tested by a step off it, if any step is left.", "The values leave out spin–orbit coupling.", "The remaining notes are on the crystal's structure and ground state.", "Where empty 5f levels set the gap, that in r²SCAN can be far narrower than a hybrid functional's, and we haven't tested it against measurement.", "With spin–orbit coupling a gap in r²SCAN is usually too narrow, so it needn't be nearer the real one than the gap without."], "caution": "Some of these results are doubtful; see the notes after them.", "structure": {"cell": {"a": 8.398}, "sites": [["Ba", "8c", 0.25, 0.25, 0.25], ["Zn", "4a", 0, 0, 0], ["U", "4b", 0.5, 0.5, 0.5], ["O", "24e", 0.2523, 0, 0]], "relaxed_in": "r²SCAN", "starting_structure": "a calculated one from the Materials Project"}, "values": {"barrier_eV": 0.7, "path_crosses_the_crystal": "in all three directions", "hops_calculated_in_DFT": [{"between": "two O sites", "length_Å": 2.94, "direction": "along ⟨110⟩", "saddle_above_the_lowest_form_eV": 0.58}, {"between": "two O sites", "length_Å": 3.0, "direction": "along ⟨110⟩", "saddle_above_the_lowest_form_eV": 0.7}], "neighbours_of_the_moving_ion": {"at_the_limiting_saddle": "1 Zn at 1.92 Å and 2 Ba at 2.61 Å", "nearest_other_atom_there": "U at 2.96 Å", "nearest_Zn_there_had_they_not_moved": "1.86 Å", "nearest_Zn_when_it_is_on_its_lattice_site": "1 at 2.12 Å"}, "by_the_learned_potential_alone": {"barrier_without_size_correction_eV": null, "energies_along_the_limiting_hop_without_size_correction_eV": [0.0, 0.12, 0.52, 0.85, 0.55, 0.13, 0.0], "limiting_hop_bows_by_Å": 0.3}}, "ground_state": {"method": "r²SCAN", "program": "dft", "energy_above_hull_meV_per_atom": 5, "magnetic_order": "none"}, "notes_on_the_results": {"notes": ["The barrier isn't corrected for the strain between the defect and its periodic copies, which is often worth 0.1 eV. The potential's correction, from a cell of 320 atoms (16.8 Å), wasn't applied, since its energies shift there against each other by up to 0.17 eV, which is more than strain would explain, so the cell's size may matter more than usual. With the larger cell's energies, the potential's own barrier would go from 0.85 to 0.68 eV. No elastic band was run there, and its forms and saddles were only relaxed again, so one of them may have turned into another. By a sum over point charges, the charge's interaction with its copies makes the barrier too high by about 0.4 eV divided by the static permittivity, which wasn't calculated.", "On the potential's vacancy and saddle, r²SCAN found forces of 0.36 eV/Å (rms). Relaxing them in r²SCAN moved atoms by up to 0.11 Å. That took 2 steps for the vacancy and 2 steps for the saddle.", "Of 5 candidate hops, the potential has a finished band for 3. With no correction for the cell's size, it has the limiting hop's top at 0.85 eV. The lowest hop that this calculation left to the potential is one of 4.20 Å along ⟨100⟩, with its top at 2.07 eV. Those with no finished band include one of 4.16 Å along ⟨100⟩, whose roughly relaxed middle lies at 5.50 eV.", "The potential's own barrier has no value, since the top of a hop that may decide the barrier changes from 0.85 to 0.68 eV between supercells of 80 and 320 atoms. Taken as they stand, its energies give 0.85 eV in this supercell."]}, "run_times": {"this_property": ["The learned potential PET-OMat, relaxations and nudged elastic bands for a vacancy's hops, then single points of the smaller cell in MACE-MPA-0 (79 atoms, at least 3 paths, minima and saddles relaxed again with 319 atoms): 4.2 min on 16 vCPUs (AMD EPYC).", "The learned potential PET-OMat, finite-difference Hessian to precondition DFT's steps, 3 runs (79 atoms): 44 to 48 s each on 4 vCPUs (AMD EPYC), summing to 2.3 min.", "r²SCAN single point, 11 runs (79 atoms, 1 k-point, charged cell): 23 to 38 s each on 4 vCPUs (AMD EPYC), summing to 6.0 min.", "Together these used 1.7 vCPU-hours."]}}